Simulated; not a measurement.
{"property": "hyperfine couplings of a paramagnetic defect, as ESR and ENDOR would see them", "host": "α-Al₂O₃", "formula": "Al2O3", "defect": "Cl on a site of O next to Y on a site of Al", "symbol": "Cl_O–Y_Al", "charge": 2, "spin_S": "1/2", "method": "Every coupling is calculated by DFT, and not measured, in the plane-wave PAW program VASP 6.6.1 (a patched build), with the tensors as in Szász, Hornos, Marsman and Gali (Phys. Rev. B 88, 075202). Each is under its method's name: the screened hybrid HSE06; DD-PBE0, an unscreened hybrid with a share of 1/ε∞ = 0.322 of exact exchange (with ε∞ from r²SCAN in our DFT code); the meta-GGA r²SCAN; or the GGA PBEsol. With less exact exchange a trapped carrier tends to spread further. The cell has 190 sites, on r²SCAN's lattice from our DFT code, with the Γ point alone, a cutoff of 400 eV and the PAW files Al_GW, Cl_GW, O and Y_sv. The starting structure and the spin came from an earlier search over sites, shapes and spins, in r²SCAN and HSE06 in our DFT code. HSE06 relaxed it at that spin, aiming at forces under 0.05 eV/Å. Each method was then made self-consistent at that one structure and spin, from HSE06's orbitals. The contact term includes VASP's perturbative term for the core's polarisation at O, which VASP finds with a GGA's potential in every method. It leaves out the frozen core's polarisation at Al, Cl and Y. The calculation is scalar-relativistic, with no spin–orbit coupling, and so has no g shift and no orbital term. It has no vibrations either. Nuclear spins, moments and abundances are from EasySpin's table, after Stone (IAEA INDC(NDS)-0658 and 0650).", "lab_check": "For nuclei other than transition-metal guests' own, the method passed its check against 73 measured couplings of 45 centres: HSE06's median error in a coupling's size was 7%, with 65 within 30%. DD-PBE0's was 7%, r²SCAN's 10% and PBEsol's 19%. HSE06's median error in 16 measured quadrupole couplings' sizes was 8%, and 58 of 71 centres had the point group of their source's model. Signs weren't checked, and many of the measured values were read from abstracts or from others' tables. Another 8 measured centres have no finished calculation.", "known_error": "In tests in HSE06 on a few centres, the largest coupling of the atom with the most spin changed by up to 7% in a cell twice as large (5 centres, in SiC, AlN, Si₃N₄ and HfO₂), by up to 3% with a higher cutoff and finer grids (9 centres), and by under 1% when relaxed further (10). In the first two of those tests, weaker couplings changed by up to 11% and 6%. All of those were at the Γ point. For five more centres in smaller cells of InGaZnO₄, In₂O₃ and ZnO, three of them at a mean-value point, the higher cutoff and finer grids changed none by over 4%. In narrower gaps the spin reaches further, and the errors are larger: for Se⁺ in Si, in PBEsol, 512 sites on a mesh changed the nearest Si's coupling by about 20%, and a weaker one by over a factor of two. Each PAW file was tested on a few small radicals or free ions, against all-electron X2C in PySCF in the same functional, with the coupling's operator by our own code. Each isotope below has VASP's error in a for the worst test with s-like spin, and for the worst with pure p or d spin, whose a comes from polarisation alone, where there was such a test. Those errors are percentages of the all-electron HSE06 value, and a positive one lies on the side away from zero. With p or d spin, much of r²SCAN's and PBEsol's difference from HSE06 in a is this error in the core's treatment, so b and the atoms' spins compare the functionals more fairly. The field gradients weren't tested in that way. Quadrupole couplings of B, Zn, Ga, Ge and In may be somewhat off. Searching 61 defects again, with three times the random moves, found a lower state at 7 of their 183 stable charges (4%).", "definitions": "Couplings are for H = S·A·I, with the state's whole spin S, and include the sign of the isotope's magnetic moment. The isotropic part a is the contact term. The axial part b is half of the dipolar principal value of largest size, so an axial tensor has a + 2b along its axis and a − b across it. At g = 2, 28.0 MHz splits a line by 1 mT. Vzz is the electric field gradient's principal value of largest size, and η is |Vxx − Vyy|/|Vzz|. In the methods other than HSE06, b and Vzz are from the principal values whose axes lie nearest to HSE06's. An atom's spin is the net spin, in electrons, of all the space that is nearer to it than to any other atom, so a vacancy's is shared among its neighbours. The parts by angular momentum are those within its PAW sphere, which misses much of a diffuse orbital and can take in some of a neighbour's. Places are in Å from the defect's middle. They and the axes are in the Cartesian frame of the primitive cell below. A small v is a vacancy.", "notes": ["The quadrupole coupling of Al may be somewhat too small, through its PAW file."], "structure_in_HSE06": {"in_words": "One Y lies 0.58 Å from a 6-fold site of Al, with 9 O at 2.07 to 3.01 Å and 1 Cl at 2.55 Å. One Cl lies on a 4-fold site of O, with 3 Al at 2.15 to 2.25 Å, 1 Y at 2.55 Å and 6 O at 2.69 to 2.77 Å. Those two atoms are 2.55 Å apart.", "atoms_as_element_x_y_z_spin": ["Y -0.88 0.01 -0.92 0.01", "Cl 0.88 -0.01 0.92 0.00", "O 0.18 -1.74 -1.22 0.00", "O 0.40 1.62 -1.28 0.00", "O -2.93 0.18 -1.27 0.18", "Al 1.83 -1.64 1.95 0.00", "Al 1.88 1.63 -0.06 0.00", "Al -0.85 -0.07 2.35 0.00", "O -1.51 1.25 0.99 0.00", "O -1.47 -1.33 1.00 0.00", "O -4.74 1.41 -1.01 0.67"]}, "spin_on_all_atoms_by_element": {"HSE06": {"Al": -0.02, "Cl": 0.0, "O": 1.01, "Y": 0.01}, "DD-PBE0": {"Al": -0.02, "Cl": 0.0, "O": 1.01, "Y": 0.01}, "r²SCAN": {"Al": -0.02, "Cl": 0.0, "O": 1.01, "Y": 0.01}, "PBEsol": {"Al": -0.01, "Cl": 0.01, "O": 0.99, "Y": 0.01}}, "isotopes": {"⁸⁹Y": {"I": "1/2", "γ/2π_MHz/T": -2.095, "natural_abundance_percent": 100.0, "tests_on_radicals": {"with pure d spin": "none", "with s-like spin": {"all_electron_a_in_HSE06_MHz": -782, "VASP's_error_percent": {"HSE06": 3, "r²SCAN": 4, "PBEsol": 3}}, "VASP's_error_in_b_in_HSE06_percent": 8}}, "³⁵Cl": {"I": "3/2", "γ/2π_MHz/T": 4.177, "Q_barn": -0.0817, "natural_abundance_percent": 75.78, "tests_on_radicals": {"with s-like spin": {"all_electron_a_in_HSE06_MHz": 75.1, "VASP's_error_percent": {"HSE06": 2, "r²SCAN": -10, "PBEsol": 9}}, "with pure p spin": {"all_electron_a_in_HSE06_MHz": -17.0, "VASP's_error_percent": {"HSE06": -28, "r²SCAN": 82, "PBEsol": -97}}, "VASP's_error_in_b_in_HSE06_percent": 0}}, "¹⁷O": {"I": "5/2", "γ/2π_MHz/T": -5.774, "Q_barn": -0.0256, "natural_abundance_percent": 0.038, "tests_on_radicals": {"with s-like spin": {"all_electron_a_in_HSE06_MHz": -275, "VASP's_error_percent": {"HSE06": 3, "r²SCAN": 15, "PBEsol": 6}}, "with pure p spin": {"all_electron_a_in_HSE06_MHz": -58.8, "VASP's_error_percent": {"HSE06": 5, "r²SCAN": 69, "PBEsol": 19}}, "VASP's_error_in_b_in_HSE06_percent": 2}}, "²⁷Al": {"I": "5/2", "γ/2π_MHz/T": 11.103, "Q_barn": 0.1466, "natural_abundance_percent": 100.0, "tests_on_radicals": {"with s-like spin": {"all_electron_a_in_HSE06_MHz": 640, "VASP's_error_percent": {"HSE06": -1, "r²SCAN": -5, "PBEsol": 0}}, "with pure p spin": {"all_electron_a_in_HSE06_MHz": -118, "VASP's_error_percent": {"HSE06": 4, "r²SCAN": 11, "PBEsol": -4}}, "VASP's_error_in_b_in_HSE06_percent": 0}}}, "about_the_shells": "No symmetry was imposed on the runs. The approximate point group has those of the crystal's operations that keep the nearby atoms within 0.07 Å (0.2 Å in a flexible network, if its bonds match), and the main spins and their couplings within 15%, in HSE06 or on a mesh if one was run. Spins and tensors are averaged over it, since the supercell and its k-point often have less symmetry than the defect. Where they split like nuclei by more than that, the group found is too low. A shell is the nuclei of one element that lie about as far from the defect's middle and whose principal values match within about 5% of the largest, by symmetry or by chance. Its values are their mean, and its place, neighbours and axis are those of one of them. Only the defect's own atoms, those with the most spin and the most strongly coupled are given, and none that lies nearly as close to the defect's image in the next cell. The values are for one frozen structure, whose spin can be gathered on fewer atoms than ESR finds. A real centre that hops or tunnels between like distortions shows their average, and one on another of the host's sites may differ.", "approximate_point_group": "C1", "shells": [{"nucleus": "⁸⁹Y", "count": 1, "role": "the defect's own", "place_Å": "-0.88 0.01 -0.92", "from_the_nearest_atom_with_the_most_spin_Å": 4.1, "neighbours": "9 O at 2.07 to 3.01 Å and 1 Cl at 2.55 Å", "spin_on_each_atom": {"HSE06": 0.009, "DD-PBE0": 0.008, "r²SCAN": 0.01, "PBEsol": 0.012}, "spin_in_its_sphere_in_HSE06": {"s": 0.001, "p": 0.013, "d": 0.011, "f": 0.003}, "isotropic_a_MHz": {"HSE06": -9.14, "DD-PBE0": -9.1, "r²SCAN": -9.09, "PBEsol": -6.24}, "axial_b_MHz": {"HSE06": -2.94, "DD-PBE0": -2.59, "r²SCAN": -3.56, "PBEsol": -4.17}, "principal_values_in_HSE06_MHz": [-15.0, -6.24, -6.17], "axis_of_b_in_HSE06": "0.98 0.08 0.16"}, {"nucleus": "³⁵Cl", "count": 1, "role": "the defect's own", "place_Å": "0.88 -0.01 0.92", "from_the_nearest_atom_with_the_most_spin_Å": 6.12, "neighbours": "3 Al at 2.15 to 2.25 Å and 1 Y at 2.55 Å", "spin_on_each_atom": {"HSE06": 0.002, "DD-PBE0": 0.002, "r²SCAN": 0.004, "PBEsol": 0.007}, "spin_in_its_sphere_in_HSE06": {"p": 0.002}, "isotropic_a_MHz": {"HSE06": 0.5, "DD-PBE0": 0.45, "r²SCAN": 0.79, "PBEsol": 0.74}, "axial_b_MHz": {"HSE06": 0.55, "DD-PBE0": 0.41, "r²SCAN": 0.93, "PBEsol": 1.62}, "principal_values_in_HSE06_MHz": [1.61, -0.06, -0.04], "axis_of_b_in_HSE06": "0.68 0.15 0.72", "quadrupole_coupling_eQVzz/h_MHz": {"HSE06": 13.9, "DD-PBE0": 13.9, "r²SCAN": 13.5, "PBEsol": 13.7}, "η_in_HSE06": 0.98}, {"nucleus": "¹⁷O", "count": 1, "role": "the one with the most spin in HSE06", "place_Å": "-4.74 1.41 -1.01", "neighbours": "3 Al at 1.87 to 2.00 Å", "spin_on_each_atom": {"HSE06": 0.672, "DD-PBE0": 0.715, "r²SCAN": 0.585, "PBEsol": 0.489}, "spin_in_its_sphere_in_HSE06": {"s": 0.011, "p": 0.568}, "isotropic_a_MHz": {"HSE06": -46.0, "DD-PBE0": -51.8, "r²SCAN": -77.9, "PBEsol": -23.0}, "core's_part_of_a_in_HSE06_MHz": 91.4, "axial_b_MHz": {"HSE06": -108, "DD-PBE0": -115, "r²SCAN": -95.3, "PBEsol": -77.9}, "principal_values_in_HSE06_MHz": [-263, 62.4, 62.3], "axis_of_b_in_HSE06": "0.69 -0.47 -0.55", "quadrupole_coupling_eQVzz/h_MHz": {"HSE06": -11.4, "DD-PBE0": -12.3, "r²SCAN": -9.51, "PBEsol": -7.32}, "η_in_HSE06": 0.26}, {"nucleus": "¹⁷O", "count": 1, "place_Å": "-2.93 0.18 -1.27", "from_the_nearest_atom_with_the_most_spin_Å": 2.2, "neighbours": "3 Al at 1.86 to 1.94 Å and 1 Y at 2.09 Å", "spin_on_each_atom": {"HSE06": 0.181, "DD-PBE0": 0.169, "r²SCAN": 0.188, "PBEsol": 0.187}, "spin_in_its_sphere_in_HSE06": {"s": 0.008, "p": 0.159}, "isotropic_a_MHz": {"HSE06": -52.1, "DD-PBE0": -54.9, "r²SCAN": -55.9, "PBEsol": -38.8}, "core's_part_of_a_in_HSE06_MHz": 25.8, "axial_b_MHz": {"HSE06": -31.5, "DD-PBE0": -29.9, "r²SCAN": -32.3, "PBEsol": -30.7}, "principal_values_in_HSE06_MHz": [-115, -20.8, -20.4], "axis_of_b_in_HSE06": "0.91 -0.41 -0.01", "quadrupole_coupling_eQVzz/h_MHz": {"HSE06": -2.82, "DD-PBE0": -2.77, "r²SCAN": -2.66, "PBEsol": -2.37}, "η_in_HSE06": 0.59}, {"nucleus": "¹⁷O", "count": 1, "place_Å": "-6.22 1.23 0.96", "from_the_nearest_atom_with_the_most_spin_Å": 2.47, "neighbours": "4 Al at 1.87 to 2.01 Å", "spin_on_each_atom": {"HSE06": 0.089, "DD-PBE0": 0.076, "r²SCAN": 0.113, "PBEsol": 0.122}, "spin_in_its_sphere_in_HSE06": {"s": 0.002, "p": 0.08}, "isotropic_a_MHz": {"HSE06": -13.0, "DD-PBE0": -13.8, "r²SCAN": -17.4, "PBEsol": -7.98}, "core's_part_of_a_in_HSE06_MHz": 13.1, "axial_b_MHz": {"HSE06": -15.9, "DD-PBE0": -13.9, "r²SCAN": -19.4, "PBEsol": -19.9}, "principal_values_in_HSE06_MHz": [-44.8, 2.99, 2.92], "axis_of_b_in_HSE06": "-0.62 -0.15 0.77", "quadrupole_coupling_eQVzz/h_MHz": {"HSE06": -1.16, "DD-PBE0": -1.28, "r²SCAN": -0.91, "PBEsol": -0.83}, "η_in_HSE06": 0.96}, {"nucleus": "²⁷Al", "count": 1, "place_Å": "-5.55 -0.13 -0.30", "from_the_nearest_atom_with_the_most_spin_Å": 1.87, "neighbours": "6 O at 1.84 to 1.98 Å", "spin_on_each_atom": {"HSE06": -0.007, "DD-PBE0": -0.007, "r²SCAN": -0.006, "PBEsol": -0.004}, "spin_in_its_sphere_in_HSE06": {"s": -0.002, "p": -0.004, "d": -0.001}, "isotropic_a_MHz": {"HSE06": -17.4, "DD-PBE0": -18.3, "r²SCAN": -15.5, "PBEsol": -12.5}, "axial_b_MHz": {"HSE06": 0.9, "DD-PBE0": 0.95, "r²SCAN": 0.66, "PBEsol": 0.55}, "principal_values_in_HSE06_MHz": [-18.6, -18.0, -15.6], "axis_of_b_in_HSE06": "0.51 0.76 -0.41", "quadrupole_coupling_eQVzz/h_MHz": {"HSE06": -1.9, "DD-PBE0": -1.88, "r²SCAN": -1.98, "PBEsol": -2.29}, "η_in_HSE06": 0.4}, {"nucleus": "²⁷Al", "count": 1, "place_Å": "-5.53 2.79 -2.10", "from_the_nearest_atom_with_the_most_spin_Å": 1.93, "neighbours": "6 O at 1.84 to 1.96 Å", "spin_on_each_atom": {"HSE06": -0.002, "DD-PBE0": -0.002, "r²SCAN": -0.003, "PBEsol": -0.001}, "spin_in_its_sphere_in_HSE06": {"s": -0.002, "p": -0.002, "d": 0.001}, "isotropic_a_MHz": {"HSE06": -16.0, "DD-PBE0": -16.4, "r²SCAN": -15.1, "PBEsol": -11.4}, "axial_b_MHz": {"HSE06": 1.64, "DD-PBE0": 1.73, "r²SCAN": 1.31, "PBEsol": 1.18}, "principal_values_in_HSE06_MHz": [-17.7, -17.5, -12.7], "axis_of_b_in_HSE06": "-0.43 0.73 -0.54", "quadrupole_coupling_eQVzz/h_MHz": {"HSE06": 3.28, "DD-PBE0": 3.47, "r²SCAN": 2.78, "PBEsol": 2.54}, "η_in_HSE06": 0.76}, {"nucleus": "²⁷Al", "count": 1, "place_Å": "-3.07 1.37 -2.69", "from_the_nearest_atom_with_the_most_spin_Å": 2.37, "neighbours": "5 O at 1.78 to 2.02 Å", "spin_on_each_atom": {"HSE06": -0.004, "DD-PBE0": -0.004, "r²SCAN": -0.003, "PBEsol": -0.001}, "spin_in_its_sphere_in_HSE06": {"s": -0.002, "p": -0.003}, "isotropic_a_MHz": {"HSE06": -15.0, "DD-PBE0": -16.3, "r²SCAN": -12.2, "PBEsol": -8.55}, "axial_b_MHz": {"HSE06": 0.37, "DD-PBE0": 0.38, "r²SCAN": 0.44, "PBEsol": 0.59}, "principal_values_in_HSE06_MHz": [-15.7, -15.1, -14.2], "quadrupole_coupling_eQVzz/h_MHz": {"HSE06": -8.16, "DD-PBE0": -8.24, "r²SCAN": -7.92, "PBEsol": -7.95}, "η_in_HSE06": 0.89}], "agreement_between_methods": {"about": "Each is against HSE06. The overlap is 1 − Σ|s − s′|/Σ(|s| + |s′|) over all atoms, and is 1 where their spins are the same. The counts and the mean are over the shells above that have a principal value of 5 MHz or more in HSE06, and the mean is of the changes' sizes, in the principal value whose axis lies nearest to that of HSE06's largest.", "DD-PBE0": {"overlap_of_the_atoms'_spins": 0.96, "shells_with_the_same_sign_of_a": "7 of 7", "same_strongest_shell": true, "mean_change_in_the_largest_principal_value_percent": 5}, "r²SCAN": {"overlap_of_the_atoms'_spins": 0.92, "shells_with_the_same_sign_of_a": "7 of 7", "same_strongest_shell": true, "mean_change_in_the_largest_principal_value_percent": 11}, "PBEsol": {"overlap_of_the_atoms'_spins": 0.82, "shells_with_the_same_sign_of_a": "7 of 7", "same_strongest_shell": true, "mean_change_in_the_largest_principal_value_percent": 22}}, "host_crystal": {"space_group": "R-3c", "primitive_cell_Å": ["-4.7596 0.0000 0.0000", "2.3798 -4.1219 0.0000", "-2.3798 1.3740 4.3321"], "supercell_matrix": [[-2, -3, -1], [0, 2, -1], [3, 0, -1]], "nearest_image_Å": 12.7}, "run_times": ["a rough start in PBEsol or PBEsol+U, an HSE06 relaxation, and the couplings in HSE06 and then in the three other methods, in VASP (190 atoms): 4,085 s on 16 vCPUs (AMD EPYC)."]}